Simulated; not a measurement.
{"formula": "Sr4MgIn2", "space_group": "R-3m", "property": "Bader charges", "method": {"name": "r²SCAN, with Bader's analysis of the density", "program": "our DFT code", "known_error": "In our tests on over 100 crystals, our DFT code's and VASP's mean charges of an element differed by 0.01 e in the median, and by about 0.3 e at most, in perchlorates, where our DFT code's match a calculation with all the electrons."}, "notes": ["A Bader charge is not an oxidation state: in a salt it's usually smaller, and in an alloy it also counts how the atoms share the space.", "Our own script averages the atoms' charges, and gives any maximum of the density on a bond between two like atoms of a non-metal or metalloid to those atoms.", "Electrons between the atoms, as in an electride, count as an atom's unless the density has a maximum there."], "structure": {"cell": {"a": 5.741, "c": 28.119}, "sites": [["Sr", "6c", 0, 0, 0.1271], ["Sr", "6c", 0, 0, 0.3784], ["Mg", "3a", 0, 0, 0], ["In", "6c", 0, 0, 0.2546]], "relaxed_in": "r²SCAN", "starting_structure": "a calculated one from the Alexandria database"}, "values": {"mean_charges_e": {"Sr": 1.22, "Mg": -0.25, "In": -2.31}, "mean_basin_volumes_Å3": {"Sr": 25.6, "Mg": 32.4, "In": 66.3}}, "ground_state": {"method": "r²SCAN", "program": "our DFT code", "energy_above_hull_meV_per_atom": 50, "magnetic_order": "none"}, "run_times": {"this_property": ["Our DFT code, r²SCAN single point with Bader charges (7 atoms, 392 k-points): 23 s on 4 vCPUs (AMD EPYC)."]}}